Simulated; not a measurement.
{"formula": "LiLa4AuO8", "space_group": "Cmmm", "property": "Seebeck coefficient against doping and temperature", "of": {"carriers": "holes"}, "method": {"name": "Boltzmann equation at a constant relaxation time, on r²SCAN's bands with spin–orbit coupling", "program": "The DFT code and BoltzTraP2 26.3.1", "known_error": "In our only tests with gaps over 1 eV in r²SCAN, on three oxides and TiCoSb, whose gaps reach 2.2 eV, it fell short of all 14 measured coefficients, typically by a third."}, "notes": ["BoltzTraP2 interpolated the bands from 96 k-points that symmetry leaves distinct, and misses further points near the edges by about 1 meV.", "Each mass is that of one parabolic band with as many holes and the same conductivity or Seebeck coefficient.", "While one sign of carrier conducts, the coefficient depends on how the relaxation time changes with energy, and not on its length. The second set of values has scattering in proportion to the density of states, which in doped crystals missed measurements by more, nearly always falling short, and sometimes had the wrong sign.", "Doping only moves the Fermi level in the static crystal's bands, which is crude at 10²¹ per cm³. Phonon drag and polarons are left out, and whether the crystal can be so doped or so heated isn't calculated.", "The remaining notes are on the crystal's structure and ground state.", "In our tests on compounds of Rh, Ir, Pd, Pt or Au with oxygen or a halogen, the gap in r²SCAN was typically 30 to 50% narrower than HSE06's, which may itself be too wide."], "caution": "Some of these results are doubtful; see the notes after them.", "values": {"net_doping_per_cm3": [1e+18, 1e+19, 1e+20, 1e+21], "seebeck_coefficient_microvolt_per_K": {"300 K": [708, 510, 312, 120], "600 K": [768, 570, 371, 175], "900 K": [806, 607, 409, 212]}, "seebeck_coefficient_with_scattering_by_density_of_states_microvolt_per_K": {"300 K": [696, 498, 300, 109], "600 K": [749, 551, 352, 152], "900 K": [777, 578, 380, 180]}, "seebeck_coefficient_by_axis_microvolt_per_K": {"a": {"300 K": [706, 508, 310, 118], "600 K": [769, 570, 372, 176], "900 K": [807, 609, 410, 214]}, "b": {"300 K": [695, 497, 299, 119], "600 K": [826, 628, 432, 256], "900 K": [903, 705, 508, 315]}, "c": {"300 K": [711, 513, 314, 121], "600 K": [764, 566, 368, 168], "900 K": [796, 598, 399, 201]}}, "conductivity_over_relaxation_time_1e18_per_ohm_m_s": {"300 K": [0.0063, 0.063, 0.62, 6.0], "600 K": [0.0056, 0.056, 0.56, 5.4], "900 K": [0.0048, 0.048, 0.48, 4.5]}, "conductivity_over_relaxation_time_by_axis_1e18_per_ohm_m_s": {"a": {"300 K": [0.0095, 0.095, 0.94, 8.9], "600 K": [0.0085, 0.085, 0.84, 8.0], "900 K": [0.0073, 0.073, 0.72, 6.9]}, "b": {"300 K": [0.00041, 0.0041, 0.04, 0.35], "600 K": [0.00041, 0.0041, 0.041, 0.43], "900 K": [0.00052, 0.0052, 0.052, 0.56]}, "c": {"300 K": [0.0089, 0.089, 0.89, 8.7], "600 K": [0.008, 0.08, 0.8, 7.6], "900 K": [0.0067, 0.067, 0.66, 6.2]}}, "fermi_level_below_the_valence_band_top_eV": {"300 K": [-0.16, -0.1, -0.04, 0.05], "600 K": [-0.36, -0.24, -0.12, 0.02], "900 K": [-0.58, -0.4, -0.22, -0.03]}, "conductivity_mass_in_electron_masses": {"300 K": [4.5, 4.5, 4.5, 4.7], "600 K": [5.0, 5.0, 5.0, 5.3], "900 K": [5.8, 5.8, 5.9, 6.2]}, "seebeck_mass_in_electron_masses": {"300 K": [5.3, 5.3, 5.2, 4.5], "600 K": [4.2, 4.2, 4.2, 3.8], "900 K": [3.7, 3.7, 3.7, 3.6]}, "highest_power_factor_over_relaxation_time_1e10_W_per_m_K2_s": {"300 K": 9.4, "600 K": 16, "900 K": 20}, "doping_at_that_power_factor_per_cm3": {"300 K": 5e+20, "600 K": 1e+21, "900 K": 1e+21}, "seebeck_coefficient_at_that_power_factor_microvolt_per_K": {"300 K": 169, "600 K": 178, "900 K": 212}, "gap_of_these_bands_eV": 2.13}, "structure": {"cell": {"a": 5.753, "b": 12.485, "c": 5.753}, "sites": [["Li", "2a", 0, 0, 0], ["La", "4i", 0, 0.351, 0], ["La", "4j", 0, 0.1496, 0.5], ["Au", "2c", 0.5, 0, 0.5], ["O", "8m", 0.25, 0.25, 0.2493], ["O", "8o", 0.2525, 0, 0.2526]], "relaxed_in": "r²SCAN", "starting_structure": "a measured one from the Crystallography Open Database"}, "ground_state": {"method": "r²SCAN", "program": "dft", "energy_above_hull_meV_per_atom": 0, "magnetic_order": "none"}, "notes_on_the_results": {"notes": ["The bands have a gap of 2.13 eV, against a gap of 2.11 eV without spin–orbit coupling. r²SCAN puts empty f bands too low and filled ones too high, so these results would be unreliable if the narrow f bands of La lay near a band edge, which this calculation doesn't tell.", "Within 0.3 eV of their top, the valence bands have maxima at the zone-boundary point k = (0.5, 0.5, 0.5) (one valley), at a point near k = (0, 0.25, 0.5) (2 valleys, 0.23 eV lower) and at a point near k = (0.36, 1, 0.35) (4 valleys, 0.27 eV lower). Here k is in the reciprocal axes of the conventional cell. Valleys with a barrier of under 15 meV between them count as one.", "The values without an axis are for grains of all orientations side by side. It can conduct under 5% as well along b as it does at best, so the coefficient there is of little use.", "The highest power factor is sought among the dopings of 10¹⁷ to 10²¹ per cm³ that give the coefficient the carriers' own sign, and leave the Fermi level within 0.5 eV of the gap. At 900 K it is still rising at one of those limits."]}, "run_times": {"this_property": ["r²SCAN+SOC single point with band energies, 2 runs (14 atoms, 48 k-points): 18 s (bands at 42 k-points) and 32 s (bands at 74 k-points) on 16 vCPUs (AMD EPYC).", "BoltzTraP2, band interpolation and Boltzmann transport (14 atoms, 14 bands, 96 irreducible k-points): 5 s on 4 vCPUs (AMD EPYC).", "BoltzTraP2, band interpolation and search for valleys (14 atoms, 14 bands, 96 irreducible k-points): 2 s on 4 vCPUs (AMD EPYC).", "Together these used 14 vCPU-minutes."]}}